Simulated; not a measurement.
{"formula": "CsAgH2", "space_group": "I-42d", "property": "orbital make-up of the electronic states", "method": {"name": "r²SCAN, with Löwdin's projections of the states", "program": "our DFT code", "known_error": "In our tests on 61 crystals, our DFT code and VASP agreed within 0.05 eV on a centre and 1 point on a share nine times in ten, but another choice of orbitals often changes a share by 10 to 60% of itself, and typically moves a centre by 0.1 eV, or by 0.3 for an early metal's d and 0.7 for a metal's p."}, "notes": ["Our DFT code projects the states on free atoms' orbitals, made orthogonal by Löwdin's method, and our own script averages over energy, so counts and shares are approximate.", "A shell's centre is the mean energy of the middle 80% of its filled states, over all its element's atoms, and its marks are the means around their 10% and 90% points. Its count includes its share of the bonds, so a formally empty shell has one too.", "Energies are from the valence-band top, and states are counted down to −12 eV, or −17 for Cs 5p. A shell may have gaps between its marks, so its centre is a mean and needn't be a level. Weight in a distant band can pull a mark far out, and the centre too.", "The shares of the highest filled and the lowest empty state are means over any states that are degenerate with them. Those within 0.3 eV can differ, since a flatter band nearby can outweigh that state.", "The empty d shell of Cs isn't projected on, so the other atoms' shares take in part of that weight.", "These states are calculated without spin–orbit coupling, which would split Cs 5p.", "The remaining notes are on the crystal's structure and ground state.", "The gap in r²SCAN is typically 20 to 30% too narrow, by our tests."], "caution": "Some of these results are doubtful; see the notes after them.", "values": {"filled_shells": {"Cs 5p": {"electrons_per_atom": 6.0, "centre_eV": -9.0, "lower_mark_eV": -9.7, "upper_mark_eV": -8.4}, "Ag 4d": {"electrons_per_atom": 9.9, "centre_eV": -3.38, "lower_mark_eV": -4.9, "upper_mark_eV": -1.9}, "H 1s": {"electrons_per_atom": 1.5, "centre_eV": -2.9, "lower_mark_eV": -5.0, "upper_mark_eV": -0.2}}, "shares_within_0.3_eV_of_the_valence_band_top_percent": {"H 1s": 57, "Ag 4d": 30, "the rest": 13}, "shares_within_0.3_eV_of_the_conduction_band_bottom_percent": {"H 1s": 5, "Ag 4d": 1, "the rest": 95}, "shares_of_the_highest_filled_state_percent": {"H 1s": 60, "Ag 4d": 31, "the rest": 9}, "shares_of_the_lowest_empty_state_percent": {"the rest": 100}}, "structure": {"cell": {"a": 6.052, "c": 8.541}, "sites": [["Cs", "4a", 0, 0, 0], ["Ag", "4b", 0, 0, 0.5], ["H", "8d", 0.4803, 0.25, 0.125]], "relaxed_in": "r²SCAN", "starting_structure": "a calculated one from the Alexandria database"}, "ground_state": {"method": "r²SCAN", "program": "our DFT code", "energy_above_hull_meV_per_atom": 10, "magnetic_order": "none"}, "notes_on_the_results": {"notes": ["The highest energy at which Cs 5p holds most of the states is −8.29 eV, and the next band begins 2.75 eV above that.", "The rest of the states lies in shells that aren't named, such as most elements' outer s, or in no orbital, as between the atoms. At the conduction-band bottom it is so large that the named shells are a poor description. Most metals' empty p shells aren't projected on, so their neighbours' counts and shares take in part of that weight.", "The remaining notes are on the crystal's structure and ground state.", "Another structure of this formula, one from our own calculations in space group C2/c, lies 9 meV per atom below the crystal."]}, "run_times": {"this_property": ["Our DFT code, r²SCAN single point with density of states (8 atoms, 6×6×6 k-mesh, 13×13×13 k-mesh for the density of states): 10 s on 16 vCPUs (AMD EPYC)."]}}